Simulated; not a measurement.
{"material": "amorphous SiO₂/largely crystalline HfO₂ with an oxide layer of 75% Sc and 25% Sm", "family": "dipole layers between amorphous silica and largely crystalline hafnia", "design": {"dopant": "Sm", "codopant": "Sc", "share": 75}, "added_cations_1e14_per_cm2": {"Sc": 5.44, "Sm": 1.81}, "method": "Learned potentials made this structure. NEP89 quenched the two films, and PET-MAD relaxed them, and then, with every mass set to 25 u, melted the middle of the stack at 5000 K, held it at 3200 K for 4.5 ps, cooled it to 1400 K in 9 ps and then to 100 K, and relaxed it. r²SCAN in our DFT code at 500 eV (PAW, Γ point, dipole correction) then relaxed it for up to 12 steps, towards 0.12 eV/Å. Atoms tagged 0 stayed where the potentials put them, and those tagged 2 moved as one body. The undoped stacks' and crystalline oxides' values were calculated beforehand in our DFT code, with the same PAW files. A threshold shift is the vacuum step of a blank, which is the same stack with a layer of HfO₂, less this stack's. The learned potential is poor for open 4f shells, so it melted Y in place of Sm, and only the DFT relaxation tells the two apart. There Sm is trivalent, with its 4f electrons held in the core, so their levels are left out of the gap.", "check_against_measurements": "This method missed its check: for six elements, differences between mean shifts were 0.32 V off, where 0.25 was allowed and predicting no change gives 0.44. That supports a large change's direction, and not its size. The other quantities are unchecked. Measured with Sc alone, in other stacks: −0.05 V for a whole film of its oxide, with fixed charge taken out (Adachi et al., ECS Transactions 11(4), 157, 2007). No measured shift was compared for Sm.", "limits": "There is no silicon channel, gate metal or fixed charge, and the layer was put at the interface by hand. The potentials have no explicit long-range electrostatics. PET-MAD's energies favour large dipoles more than r²SCAN's do, so it probably exaggerates differences between layers. The slab's free faces can set its gap. The melt's height is fixed by an assumed volume for each oxide, which the added thickness mostly repeats.", "note": "This is one small glass. Its step scatters from glass to glass by 0.6 to 1.2 V, depending on the layer, so only the mean of many is a prediction. A state's shares are as our DFT code divides it among the atoms, and another division would give other shares.", "caution": "Some of these results are doubtful; see the notes after them.", "zero_of_the_shifts": "The blank only adds HfO₂ to HfO₂, which should shift nothing, yet its vacuum step lies 0.26 ± 0.05 V from that of the stack with no layer, for an unknown cause. So the zero of these shifts is unsure by about that much, and those from the blank were mostly more negative than the measured ones. This layer's mean shift is negative from the blank and positive from the stack with no layer, so the calculation doesn't show which way it moves a threshold.", "threshold_shift_of_all_cells_V": {"mean": -0.193, "standard_error": 0.064, "cells": 128, "mean_from_the_stack_with_no_layer": 0.072}, "r2SCAN": {"vacuum_step_hafnia_less_silica_eV": -0.455, "slab_gap_eV": 3.886, "highest_filled_state_shares": {"O": 0.95, "Si": 0.0, "Hf": 0.05, "Sc": 0.0, "Sm": 0.0}, "lowest_empty_state_shares": {"O": 0.39, "Si": 0.03, "Hf": 0.2, "Sc": 0.35, "Sm": 0.04}, "threshold_shift_V": -1.038, "largest_force_left_eV_per_angstrom": 0.094, "dopants": {"Sc": {"effective_coordination_number": 4.76, "oxygen_bond_angstrom": 2.06, "share_of_its_oxygens_on_Si": 0.44, "share_of_its_oxygens_on_Hf": 0.52}, "Sm": {"effective_coordination_number": 5.88, "oxygen_bond_angstrom": 2.345, "share_of_its_oxygens_on_Si": 0.33, "share_of_its_oxygens_on_Hf": 0.58}}, "Si_O_Si_bridges": 41, "oxygens_on_one_Si": 14, "O_O_bonds": 0}, "HSE06_on_that_structure": {"vacuum_step_hafnia_less_silica_eV": -0.498, "slab_gap_eV": 4.976}, "structure_from_the_learned_potentials": {"cell_angstrom": [10.5, 10.5, 29.0], "elements": "O Si Si O O Si Si O O Si O O Si O O O O O Si O O O O O O O O O Si O O Si O O O Si Si O O O Si O O O Si O O Si O O Si Si Si O Si O O O O Si O O Si Si Si O Si Si O O O O Hf Hf O Hf Hf O O O Hf Hf O O O O O O O O O O Hf O O O Hf Hf Hf O O O O O O Hf O Hf O O O O O O O O O Hf Hf Hf O O O Hf O O O Hf O O Hf Hf Hf O O Hf O O Hf O O Hf O Hf Sc O O O Sc Sm Sc O Sc O O O Sm O O O O Sc Sc O", "tags": "10001011111010010011000010101010111011110000100001011100011010100010011012111211221212221212222112122111222112121122222121111112121121222211112211111111111111111111", "positions_angstrom": [[0.019, 0.26, 9.989], [2.773, 7.508, 6.227], [5.548, 6.995, 7.031], [3.584, 1.217, 7.972], [2.496, 1.179, 10.364], [3.217, 6.475, 8.737], [0.114, 4.51, 10.5], [5.918, 0.527, 12.17], [4.486, 10.083, 10.122], [7.546, 8.23, 12.405], [8.469, 2.438, 9.362], [2.497, 7.604, 7.826], [5.008, 9.722, 11.623], [8.548, 8.969, 6.069], [0.393, 4.509, 6.805], [1.668, 7.954, 12.402], [6.854, 7.806, 7.543], [10.115, 5.268, 9.168], [3.872, 1.014, 9.549], [1.207, 4.533, 14.297], [9.142, 8.653, 8.639], [6.147, 5.694, 6.269], [2.276, 0.732, 5.839], [8.913, 0.657, 7.606], [3.923, 9.723, 12.792], [10.33, 0.14, 5.462], [0.761, 1.162, 12.375], [8.212, 4.478, 7.513], [0.95, 1.375, 10.781], [4.796, 1.503, 5.689], [0.679, 2.99, 10.381], [2.027, 4.667, 6.759], [2.908, 6.846, 10.27], [8.18, 9.778, 12.401], [4.979, 2.127, 9.93], [0.05, 9.358, 9.059], [5.318, 3.71, 9.725], [6.025, 8.459, 11.762], [8.392, 7.219, 11.502], [4.064, 6.948, 18.738], [6.69, 4.342, 6.97], [7.545, 0.778, 5.345], [4.416, 7.71, 6.074], [2.776, 3.269, 6.349], [7.457, 0.479, 11.597], [5.593, 3.934, 8.112], [2.401, 5.958, 5.791], [9.656, 5.201, 7.621], [9.346, 6.672, 7.01], [7.973, 2.006, 11.927], [8.824, 0.057, 6.074], [5.258, 8.637, 16.268], [1.498, 7.222, 11.012], [0.72, 8.197, 9.967], [1.202, 10.078, 6.167], [2.55, 5.073, 8.247], [4.798, 6.534, 8.391], [0.817, 5.708, 11.316], [5.924, 9.924, 15.491], [6.364, 1.635, 6.102], [4.344, 4.509, 10.709], [6.475, 1.238, 7.685], [8.078, 3.166, 10.746], [3.366, 1.736, 6.456], [7.773, 1.135, 8.668], [0.888, 9.844, 7.757], [2.362, 5.579, 14.686], [8.456, 7.984, 7.335], [6.737, 3.186, 5.857], [3.094, 4.941, 16.024], [7.429, 0.23, 9.988], [1.851, 8.677, 5.573], [4.809, 3.587, 16.159], [4.502, 2.242, 23.229], [4.853, 9.539, 17.666], [7.881, 3.469, 19.455], [0.86, 8.83, 19.482], [2.751, 1.094, 23.653], [4.07, 1.591, 16.582], [6.205, 10.078, 20.001], [2.749, 10.16, 22.125], [6.254, 10.158, 22.124], [1.097, 9.66, 17.545], [4.502, 3.495, 21.647], [6.346, 4.703, 15.679], [6.254, 8.786, 23.594], [9.752, 8.784, 23.605], [8.013, 8.747, 21.642], [1.626, 7.024, 15.132], [2.75, 6.346, 23.654], [8.904, 4.896, 14.702], [4.502, 0.771, 21.838], [9.749, 4.905, 22.13], [8.001, 6.023, 21.834], [6.253, 1.093, 23.652], [8.008, 5.076, 17.938], [7.991, 9.067, 19.485], [4.501, 7.493, 23.226], [0.436, 8.188, 16.236], [0.994, 8.747, 21.642], [8.004, 3.497, 21.645], [9.84, 10.025, 20.007], [9.548, 7.654, 19.335], [9.564, 2.405, 19.199], [1.001, 0.774, 21.836], [2.748, 4.906, 22.132], [4.5, 6.02, 21.839], [0.802, 3.242, 19.512], [6.423, 4.796, 20.048], [6.253, 3.535, 23.6], [10.388, 9.503, 14.882], [8.004, 0.774, 21.834], [3.471, 5.911, 13.56], [6.224, 7.387, 16.661], [1.001, 3.496, 21.65], [2.748, 8.786, 23.594], [6.252, 6.345, 23.652], [8.004, 2.241, 23.227], [6.252, 4.907, 22.129], [2.796, 5.545, 18.117], [4.503, 8.745, 21.642], [2.337, 4.736, 19.822], [6.52, 7.632, 19.41], [6.308, 0.682, 17.35], [6.368, 1.977, 15.739], [7.824, 10.032, 17.76], [9.773, 4.816, 20.011], [8.003, 7.493, 23.225], [1.226, 7.099, 18.105], [9.747, 3.533, 23.603], [0.461, 0.803, 14.315], [2.251, 0.862, 17.097], [0.998, 7.494, 23.226], [1.119, 1.966, 15.939], [9.748, 6.341, 23.654], [9.752, 10.155, 22.127], [9.752, 1.09, 23.655], [0.999, 6.022, 21.838], [4.692, 8.696, 19.566], [6.797, 4.729, 12.895], [1.968, 1.864, 18.709], [9.81, 5.945, 18.35], [2.752, 3.536, 23.605], [1.001, 2.24, 23.232], [7.62, 6.313, 15.664], [7.588, 7.412, 13.848], [4.604, 3.088, 14.02], [9.19, 4.212, 11.349], [6.006, 5.91, 18.503], [4.552, 0.814, 14.397], [8.486, 5.727, 12.773], [2.412, 0.009, 14.846], [2.748, 8.527, 13.926], [9.498, 2.199, 14.616], [6.776, 3.98, 10.401], [2.763, 9.501, 19.884], [7.499, 3.175, 14.348], [4.57, 4.478, 17.933], [6.686, 2.226, 18.511], [3.966, 8.181, 15.47], [0.65, 4.466, 17.634], [0.022, 3.735, 15.575], [4.764, 4.654, 12.683], [9.386, 7.032, 16.554]]}, "structure_after_r2SCAN": {"cell_angstrom": [10.5, 10.5, 29.0], "elements": "O Si Si O O Si Si O O Si O O Si O O O O O Si O O O O O O O O O Si O O Si O O O Si Si O O O Si O O O Si O O Si O O Si Si Si O Si O O O O Si O O Si Si Si O Si Si O O O O Hf Hf O Hf Hf O O O Hf Hf O O O O O O O O O O Hf O O O Hf Hf Hf O O O O O O Hf O Hf O O O O O O O O O Hf Hf Hf O O O Hf O O O Hf O O Hf Hf Hf O O Hf O O Hf O O Hf O Hf Sc O O O Sc Sm Sc O Sc O O O Sm O O O O Sc Sc O", "tags": "10001011111010010011000010101010111011110000100001011100011010100010011012111211221212221212222112122111222112121122222121111112121121222211112211111111111111111111", "positions_angstrom": [[0.016, 0.252, 9.976], [2.773, 7.508, 6.227], [5.548, 6.995, 7.031], [3.584, 1.217, 7.972], [2.48, 1.214, 10.359], [3.217, 6.475, 8.737], [0.096, 4.51, 10.497], [5.8, 0.556, 12.099], [4.451, 10.096, 10.039], [7.479, 8.3, 12.343], [8.474, 2.44, 9.348], [2.497, 7.604, 7.826], [4.924, 9.726, 11.551], [8.548, 8.969, 6.069], [0.393, 4.509, 6.805], [1.464, 8.026, 12.306], [6.854, 7.806, 7.543], [10.115, 5.268, 9.168], [3.856, 1.043, 9.542], [0.878, 4.703, 14.022], [9.142, 8.653, 8.639], [6.147, 5.694, 6.269], [2.276, 0.732, 5.839], [8.913, 0.657, 7.606], [3.774, 9.726, 12.645], [10.33, 0.14, 5.462], [0.684, 1.271, 12.312], [8.212, 4.478, 7.513], [0.923, 1.406, 10.731], [4.796, 1.503, 5.689], [0.646, 2.998, 10.303], [2.027, 4.667, 6.759], [2.912, 6.877, 10.269], [8.081, 9.851, 12.383], [4.951, 2.161, 9.947], [0.05, 9.358, 9.059], [5.303, 3.736, 9.713], [5.965, 8.493, 11.676], [8.383, 7.311, 11.472], [3.636, 7.236, 18.475], [6.69, 4.342, 6.97], [7.545, 0.778, 5.345], [4.416, 7.71, 6.074], [2.776, 3.269, 6.349], [7.348, 0.523, 11.566], [5.593, 3.934, 8.112], [2.401, 5.958, 5.791], [9.656, 5.201, 7.621], [9.346, 6.672, 7.01], [7.855, 2.054, 11.881], [8.824, 0.057, 6.074], [4.968, 8.817, 16.087], [1.463, 7.218, 10.959], [0.723, 8.147, 9.862], [1.202, 10.078, 6.167], [2.55, 5.073, 8.247], [4.798, 6.534, 8.391], [0.844, 5.694, 11.271], [5.62, 10.104, 15.328], [6.364, 1.635, 6.102], [4.307, 4.578, 10.62], [6.475, 1.238, 7.685], [8.055, 3.196, 10.706], [3.366, 1.736, 6.456], [7.773, 1.135, 8.668], [0.888, 9.844, 7.757], [2.04, 5.722, 14.458], [8.456, 7.984, 7.335], [6.737, 3.186, 5.857], [2.71, 5.039, 15.802], [7.393, 0.24, 9.968], [1.851, 8.677, 5.573], [4.482, 3.782, 16.024], [4.058, 2.583, 22.957], [4.414, 9.739, 17.414], [7.481, 3.806, 19.198], [0.409, 9.122, 19.239], [2.307, 1.434, 23.382], [3.746, 1.801, 16.495], [5.751, 10.426, 19.668], [2.305, 10.5, 21.854], [5.81, 10.499, 21.852], [0.667, 9.916, 17.315], [4.058, 3.836, 21.376], [6.0, 4.888, 15.5], [5.81, 9.126, 23.322], [9.308, 9.125, 23.334], [7.569, 9.088, 21.371], [1.328, 7.158, 14.966], [2.306, 6.687, 23.383], [8.664, 5.009, 14.684], [4.058, 1.111, 21.567], [9.305, 5.245, 21.858], [7.557, 6.364, 21.563], [5.809, 1.434, 23.38], [7.626, 5.414, 17.674], [7.559, 9.333, 19.245], [4.057, 7.833, 22.954], [0.139, 8.395, 16.009], [0.55, 9.087, 21.371], [7.56, 3.838, 21.374], [9.395, 10.323, 19.738], [9.109, 7.937, 19.084], [9.16, 2.726, 18.897], [0.557, 1.114, 21.565], [2.304, 5.247, 21.861], [4.056, 6.361, 21.568], [0.391, 3.531, 19.279], [6.02, 5.108, 19.786], [5.809, 3.875, 23.329], [10.051, 9.661, 14.647], [7.56, 1.114, 21.562], [3.198, 6.078, 13.393], [5.973, 7.621, 16.54], [0.556, 3.836, 21.378], [2.303, 9.126, 23.322], [5.807, 6.686, 23.381], [7.56, 2.581, 22.956], [5.807, 5.248, 21.858], [2.404, 5.793, 17.867], [4.059, 9.086, 21.371], [1.932, 5.044, 19.581], [6.054, 7.933, 19.256], [5.878, 0.913, 17.254], [5.992, 2.144, 15.614], [7.431, 10.292, 17.527], [9.353, 5.117, 19.754], [7.559, 7.833, 22.954], [0.837, 7.369, 17.915], [9.303, 3.873, 23.332], [0.246, 0.931, 14.216], [1.964, 1.038, 17.055], [0.554, 7.834, 22.955], [0.932, 2.126, 15.796], [9.304, 6.682, 23.383], [9.308, 10.495, 21.856], [9.307, 1.43, 23.383], [0.555, 6.362, 21.567], [4.242, 8.97, 19.324], [6.65, 4.906, 12.758], [1.598, 2.138, 18.569], [9.454, 6.24, 18.108], [2.307, 3.876, 23.333], [0.557, 2.58, 22.96], [7.329, 6.429, 15.579], [7.44, 7.492, 13.768], [4.355, 3.314, 13.847], [9.164, 4.226, 11.34], [5.584, 6.239, 18.272], [4.244, 1.008, 14.209], [8.392, 5.809, 12.74], [2.15, 0.06, 14.74], [2.538, 8.636, 13.806], [9.304, 2.33, 14.482], [6.77, 4.021, 10.348], [2.322, 9.853, 19.581], [7.241, 3.252, 14.224], [4.192, 4.774, 17.725], [6.283, 2.574, 18.255], [3.744, 8.204, 15.295], [0.306, 4.725, 17.412], [-0.191, 3.878, 15.423], [4.607, 4.882, 12.591], [9.079, 7.291, 16.322]]}, "notes_on_the_results": {"known_limit": "Where our DFT code holds a lanthanide's 4f shell in the core, it uses pslibrary's PAW files with an added f projector. That projector was set by agreement with VASP, so a repeat in VASP isn't wholly independent. "}, "run_times": ["melt and quench of 2 cells with the learned potential PET-MAD, 64 runs (164 atoms): 2,531 to 5,647 s each on 4 vCPUs (AMD EPYC, Intel Xeon).", "r²SCAN relaxation in our DFT code, 128 runs (164 atoms): 131 to 772 s each on 16 vCPUs (AMD EPYC, Intel Xeon).", "HSE06 single point in our DFT code, 4 runs (164 atoms): 539 to 1,003 s each on 16 vCPUs (AMD EPYC, Intel Xeon)."]}